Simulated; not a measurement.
{"formula": "Y2Pt4CuGe3", "space_group": "P-4m2", "property": "plasma frequency and Fermi velocity", "method": {"name": "r²SCAN", "program": "The DFT code and BoltzTraP2 26.3.1", "known_error": "In our tests on 28 metals, its plasma frequencies missed the measured ones by 13% in the median and were mostly too high, most of all in the magnets Fe and FeSn, at 1.7 and 2.6 times the measured."}, "notes": ["BoltzTraP2 interpolated the bands from 720 irreducible k-points. The sums over the Fermi surface are at 300 K, without spin–orbit coupling. The plasma frequency is Drude's, unscreened. All electrons are taken to have one mean free path λ, which isn't calculated. Correlations that make electrons heavier are left out."], "values": {"plasma_frequency_eV": 4.28, "rms_fermi_velocity_1e5_m_per_s": 5.19, "resistivity_times_mean_free_path_1e-16_ohm_m2": 14.8, "lowest_plasma_frequency_eV": 3.18, "highest_plasma_frequency_eV": 4.74, "resistivity_times_mean_free_path_along_best_axis_1e-16_ohm_m2": 11.7, "resistivity_times_mean_free_path_along_worst_axis_1e-16_ohm_m2": 30.4}, "structure": {"cell": {"a": 4.222, "c": 10.149}, "sites": [["Y", "2g", 0, 0.5, 0.2587], ["Pt", "1a", 0, 0, 0], ["Pt", "1b", 0.5, 0.5, 0], ["Pt", "2g", 0, 0.5, 0.6307], ["Cu", "1c", 0.5, 0.5, 0.5], ["Ge", "1d", 0, 0, 0.5], ["Ge", "2g", 0, 0.5, 0.8653]], "relaxed_in": "r²SCAN", "starting_structure": "a calculated one from the Alexandria database"}, "ground_state": {"method": "r²SCAN", "program": "dft", "energy_above_hull_meV_per_atom": 20, "magnetic_order": "none"}, "notes_on_the_results": {"notes": ["The plasma frequency is 4.74 eV in the ab plane and 3.18 along c, with a root mean square of 4.28. On their own k-mesh, these sums have 0.47 states per eV and atom at the Fermi level.", "The resistivity times λ is 11.7 × 10⁻¹⁶ Ω m² in the ab plane and 30.4 along c, with a harmonic mean of 14.8."]}, "run_times": {"this_property": ["r²SCAN single point with band energies (10 atoms, 256 k-points, bands at 50 k-points): 29 s on 4 vCPUs (AMD EPYC).", "r²SCAN single point with band energies, 6 runs (10 atoms, 256 k-points): from 11 s (bands at 126 k-points) to 35 s (bands at 720 k-points) on 16 vCPUs (AMD EPYC), summing to 2.4 min.", "BoltzTraP2, band interpolation and Boltzmann transport, 4 runs (10 atoms): from 4 s (7 bands, 50 irreducible k-points) to 11 s (8 bands, 720 irreducible k-points) on 4 vCPUs (AMD EPYC), summing to 26 s.", "Together these used 43 vCPU-minutes."]}}